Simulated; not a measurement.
{"formula": "Cs2Li2CaI6", "space_group": "C2/m", "property": "electric field gradients and quadrupole couplings", "method": {"name": "r²SCAN+rVV10", "program": "dft", "known_error": "In our tests on 74 crystals, 83 quadrupole couplings of various elements lay typically 10% from the measured ones, and within 25% four times in five, though small ones can be far off."}, "notes": ["The gradients are for atoms at rest. Vzz is the tensor's principal value of largest size. A coupling is the size of eQVzz/h, for the isotope's tabulated quadrupole moment Q (Stone, IAEA, INDC(NDS)-0833, 2021). A site's number counts its element's sites in the structure's order.", "Spin–orbit coupling is left out, which can move the gradients at and beside I. In our tests it moved some heavy elements' by next to nothing, and Bi's in Bi₂Se₃ by over half.", "The remaining notes are on the crystal's structure and ground state.", "The gap of a halide in r²SCAN+rVV10 is typically 25 to 35% too narrow, by our tests."], "caution": "Some of these results are doubtful; see the notes after them.", "values": {"sites": {"Cs": {"Vzz_1e21_V_per_m2": -1.28, "asymmetry": 0.39, "isotope": "133Cs", "quadrupole_coupling_size_MHz": 0.106, "highest_NQR_line_MHz": 0.022}, "Li": {"Vzz_1e21_V_per_m2": 0.21, "asymmetry": 0.01, "isotope": "7Li", "quadrupole_coupling_size_MHz": 0.205, "highest_NQR_line_MHz": 0.103}, "Ca": {"Vzz_1e21_V_per_m2": -0.62, "asymmetry": 0.95, "isotope": "43Ca", "quadrupole_coupling_size_MHz": 0.609, "highest_NQR_line_MHz": 0.118}, "I1": {"Vzz_1e21_V_per_m2": 13.8, "asymmetry": 0.11, "Vzz_axis": "towards a neighbouring Li", "isotope": "127I", "quadrupole_coupling_size_MHz": 229, "highest_NQR_line_MHz": 68.6}, "I2": {"Vzz_1e21_V_per_m2": 8.65, "asymmetry": 0.82, "Vzz_axis": "at 37° to its shortest bond (to Li)", "isotope": "127I", "quadrupole_coupling_size_MHz": 144, "highest_NQR_line_MHz": 39.2}}}, "structure": {"cell": {"a": 14.81, "b": 8.505, "c": 8.679, "beta": 118.82}, "sites": [["Cs", "4i", 0.2239, 0, 0.695], ["Li", "4i", 0.4343, 0, 0.2545], ["Ca", "2a", 0, 0, 0], ["I", "4i", 0.2376, 0, 0.1498], ["I", "8j", 0.043, 0.2465, 0.292]], "relaxed_in": "r²SCAN+rVV10", "starting_structure": "a calculated one from the Alexandria database"}, "ground_state": {"method": "r²SCAN+rVV10", "program": "dft", "energy_above_hull_meV_per_atom": 65, "magnetic_order": "none"}, "notes_on_the_results": {"notes": ["By Löwdin's projections, I1's p orbital along the axis of Vzz holds 1.80 electrons, and the two across it 1.87 each on average; I2's p orbital along the axis of Vzz holds 1.82 electrons, and the two across it 1.86 each on average. These counts move charge from anions to cations, so they compare only between sites with like neighbours, and to about 0.03 electron. In our tests an imbalance of under 0.2 electron followed the gradient poorly.", "Where the asymmetry is near 1, Vzz's sign and axis say little."]}, "run_times": {"this_property": ["r²SCAN+rVV10 single point with electric field gradients (11 atoms, 96 k-points): 15 s on 16 vCPUs (Intel Xeon).", "r²SCAN+rVV10 single point (11 atoms, 96 k-points): 8 s on 16 vCPUs (AMD EPYC).", "Together these used 6.1 vCPU-minutes."]}}